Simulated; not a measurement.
{"material": "amorphous B₆₉Al₂₆Si₅ oxynitride with 18% N", "family": "silicate glasses and oxynitrides", "design": {"base": "B", "second": "Si", "second_percent": 5, "third": "Al", "third_percent": 26, "fourth": null, "fourth_percent": 0, "nitrogen": 18}, "nominal_atomic_percent": {"Al": 10.84, "B": 28.76, "N": 10.5, "O": 47.82, "Si": 2.08}, "method": "One cell of this glass, which learned potentials quenched from the melt and DFT then relaxed. One cell's values scatter about the glass's. Springs kept the hot anions from pairing. So fast a quench leaves more disorder than a real glass has, and the composition may really crystallise or unmix. VASP then calculated the cells in r²SCAN+rVV10 at one k-point, without spin. A cell counts as relaxed if no force is over 0.15 eV/Å. A learned potential proposes how the ions follow a strain or a field, and directions in which it slides are pinned. That can leave one cell's modulus a fifth too high. The moduli are Voigt's averages, an upper bound. Neighbours are counted within 1.32 times the cation's usual distance to its three nearest anions, and their means are over the cations. The mean bond length averages each kind of bond's median. The formation energy is from the elements' crystals and molecules, whose runs had their own cutoff and k-meshes, with no correction. The electrons' responses are plain r²SCAN's. The spectrum is of independent electrons on a finer mesh, with the empty bands raised by HSE06's shift. Tauc's line is fitted where α is 30,000 to 200,000 per cm, and no gap is given where it ends well below the cells' lowest transitions. The index is at 633 nm, from ε∞ in a finite field, with that spectrum's dispersion.", "check_against_measurements": {"summary": "Against measurements on dense films and bulk glasses of oxides and oxynitrides, this method's mean error, and its root-mean-square error in a change, were: density 1% low and 5% (45 cases); Young's modulus 18% low and 21% (29 cases); index 1% high and 3% (34 cases); dielectric constant κ 3% low and 37% (76 cases); Tauc gap 13% low and 23% (31 cases, and 1 with no value). Over amorphous materials of all sorts, they were 1% high and 2% for 50 bond lengths, and 1% high and 13% for 53 coordination numbers. No formation energy or thermal conductivity was compared.", "properties": {"density": {"bar": "met", "least_change_taken_as_resolved": "12%"}, "Young's modulus": {"bar": "missed, with an error in a change of 21% (23% among films), against a bar of 11% and 64% for predicting no change", "least_change_taken_as_resolved": "26%"}, "refractive index": {"bar": "missed, with an error in a change of 4.1% among films, against a bar of 3.5% and 19% for predicting no change", "least_change_taken_as_resolved": "7%"}, "dielectric constant κ": {"bar": "missed, with an error in a change of 37% (45% among films), against a bar of 15% and 90% for predicting no change", "least_change_taken_as_resolved": "57%"}, "Tauc gap": {"bar": "missed, with an error in a change of 23%, against a bar of 9% and 39% for predicting no change", "least_change_taken_as_resolved": "26%"}, "mean bond length": {"bar": "missed, with an error in a change of 2.7% among films, against a bar of 2% and 22% for predicting no change", "least_change_taken_as_resolved": "4%"}, "mean coordination number": {"bar": "missed, with an error in a change of 13% (15% among films), against a bar of 10% and 69% for predicting no change", "least_change_taken_as_resolved": "17%"}}}, "atoms_in_the_cell": {"Al": 11, "B": 28, "N": 11, "O": 46, "Si": 2}, "density_g_per_cm3": 2.174, "youngs_modulus_gpa": 71.78, "mean_coordination": 3.439, "mean_bond_length_angstrom": 1.547, "formation_energy_ev_per_atom": -2.342, "static_dielectric_constant": 4.805, "refractive_index": 1.581, "tauc_gap_ev": 5.919, "bulk_modulus_gpa": 62.093, "shear_modulus_gpa": 27.453, "electronic_dielectric_constant": 2.461, "hse06_gap_between_levels_at_gamma_ev": 5.543, "failures": [], "structure_from_the_learned_potential": {"cubic_cell_side_angstrom": 10.565, "positions_angstrom": {"Al": [[6.421, 0.949, 7.829], [2.355, 5.874, 4.559], [10.413, 4.184, 3.323], [5.916, 2.858, 5.433], [1.818, 4.176, 9.546], [4.511, 8.723, 9.947], [5.876, 10.247, 5.317], [9.919, 6.312, 4.822], [3.44, 4.294, 7.025], [3.635, 3.11, 4.17], [8.576, 0.24, 9.547]], "B": [[4.202, 7.941, 5.422], [6.549, 10.46, 0.184], [9.476, 3.766, 6.043], [2.436, 9.895, 8.598], [4.427, 5.504, 9.322], [1.415, 10.335, 0.489], [6.583, 6.773, 9.704], [1.014, 6.442, 2.317], [0.441, 1.785, 10.432], [9.205, 1.455, 6.906], [2.75, 6.636, 0.392], [6.883, 8.595, 8.079], [8.165, 9.93, 2.037], [0.337, 7.88, 6.995], [0.529, 10.303, 6.917], [6.179, 4.546, 0.207], [1.168, 6.868, 8.99], [0.374, 8.059, 0.633], [7.781, 4.498, 4.427], [8.11, 8.547, 4.145], [2.722, 4.757, 2.117], [4.017, 2.33, 8.816], [0.272, 5.445, 7.317], [4.88, 2.242, 0.376], [6.594, 7.797, 5.989], [4.616, 9.434, 7.302], [8.077, 4.503, 1.968], [8.661, 8.012, 9.769]], "N": [[3.171, 1.623, 3.16], [1.275, 1.174, 0.93], [5.736, 5.691, 10.018], [3.746, 9.329, 8.373], [2.271, 6.049, 1.7], [1.009, 5.541, 8.553], [6.055, 9.687, 7.379], [7.881, 10.311, 0.831], [10.512, 6.614, 6.5], [0.73, 5.868, 3.647], [9.222, 4.519, 4.794]], "O": [[8.29, 0.956, 7.815], [5.466, 10.555, 3.643], [5.99, 7.873, 9.058], [10.384, 0.869, 6.634], [9.39, 4.274, 1.946], [3.209, 5.388, 10.067], [4.4, 5.382, 7.994], [9.848, 8.302, 10.276], [6.892, 4.259, 5.412], [8.86, 2.556, 6.175], [8.405, 9.582, 3.248], [6.777, 0.724, 9.641], [4.233, 3.281, 5.819], [3.758, 7.564, 0.362], [5.301, 3.502, 0.122], [10.294, 4.195, 7.022], [0.866, 9.297, 1.141], [0.866, 2.812, 3.228], [8.111, 9.025, 8.908], [4.255, 9.334, 5.867], [0.618, 3.053, 10.024], [5.38, 2.617, 3.749], [7.343, 7.621, 7.079], [2.152, 10.063, 9.919], [7.368, 4.742, 3.145], [3.143, 7.412, 4.864], [3.237, 4.668, 3.429], [2.262, 4.907, 5.958], [5.383, 7.254, 5.693], [6.343, 1.254, 5.981], [1.684, 10.464, 7.603], [7.02, 8.806, 4.991], [2.976, 3.202, 8.425], [5.072, 2.102, 8.021], [8.747, 7.424, 4.222], [0.077, 7.205, 1.717], [0.062, 9.105, 6.407], [5.498, 9.7, 0.395], [2.528, 3.603, 1.397], [5.343, 1.501, 1.42], [7.373, 4.465, 0.804], [0.99, 7.966, 8.197], [7.92, 6.886, 10.006], [3.95, 1.747, 10.072], [1.488, 7.22, 10.306], [10.089, 0.958, 9.839]], "Si": [[1.906, 2.163, 2.154], [4.824, 1.271, 2.934]]}}, "structure_relaxed_by_dft": {"cubic_cell_side_angstrom": 10.568, "positions_angstrom": {"Al": [[6.426, 0.947, 7.84], [2.351, 5.87, 4.577], [10.415, 4.181, 3.329], [5.916, 2.86, 5.452], [1.82, 4.188, 9.532], [4.524, 8.724, 9.958], [5.882, 10.245, 5.327], [9.921, 6.321, 4.817], [3.447, 4.296, 7.032], [3.648, 3.104, 4.173], [8.575, 0.245, 9.548]], "B": [[4.199, 7.945, 5.418], [6.552, 10.475, 0.197], [9.486, 3.77, 6.042], [2.424, 9.899, 8.579], [4.429, 5.512, 9.331], [1.406, 10.348, 0.479], [6.58, 6.779, 9.717], [1.022, 6.436, 2.321], [0.437, 1.806, 10.437], [9.201, 1.449, 6.9], [2.748, 6.632, 0.396], [6.883, 8.601, 8.086], [8.173, 9.926, 2.038], [0.342, 7.884, 6.981], [0.538, 10.304, 6.882], [6.172, 4.54, 0.201], [1.17, 6.882, 8.989], [0.386, 8.062, 0.635], [7.771, 4.509, 4.437], [8.115, 8.548, 4.147], [2.732, 4.753, 2.123], [4.019, 2.321, 8.82], [0.303, 5.446, 7.302], [4.882, 2.236, 0.375], [6.604, 7.788, 5.991], [4.614, 9.439, 7.322], [8.067, 4.502, 1.971], [8.667, 8.019, 9.779]], "N": [[3.184, 1.622, 3.158], [1.278, 1.182, 0.927], [5.737, 5.694, 10.031], [3.743, 9.34, 8.392], [2.275, 6.043, 1.7], [1.025, 5.553, 8.546], [6.055, 9.691, 7.386], [7.884, 10.313, 0.832], [10.532, 6.614, 6.49], [0.732, 5.858, 3.649], [9.216, 4.524, 4.799]], "O": [[8.289, 0.954, 7.816], [5.481, 10.551, 3.65], [5.983, 7.88, 9.069], [10.376, 0.86, 6.616], [9.385, 4.28, 1.962], [3.202, 5.393, 10.072], [4.398, 5.388, 8.001], [9.858, 8.304, 10.279], [6.884, 4.266, 5.425], [8.86, 2.563, 6.183], [8.411, 9.582, 3.251], [6.781, 0.735, 9.649], [4.231, 3.283, 5.823], [3.758, 7.566, 0.358], [5.285, 3.501, 0.097], [10.326, 4.19, 7.009], [0.878, 9.302, 1.144], [0.864, 2.81, 3.225], [8.115, 9.033, 8.914], [4.252, 9.336, 5.879], [0.628, 3.08, 10.045], [5.392, 2.609, 3.766], [7.334, 7.609, 7.095], [2.08, 10.09, 9.878], [7.352, 4.745, 3.15], [3.141, 7.404, 4.863], [3.234, 4.668, 3.447], [2.259, 4.911, 5.98], [5.388, 7.263, 5.675], [6.343, 1.252, 5.986], [1.705, 10.462, 7.548], [7.04, 8.816, 5.011], [2.981, 3.204, 8.432], [5.078, 2.099, 8.023], [8.729, 7.406, 4.215], [0.089, 7.205, 1.722], [0.071, 9.102, 6.374], [5.496, 9.714, 0.402], [2.548, 3.593, 1.409], [5.359, 1.513, 1.427], [7.357, 4.438, 0.813], [0.983, 7.982, 8.194], [7.916, 6.896, 10.023], [3.957, 1.727, 10.074], [1.483, 7.227, 10.311], [10.077, 0.982, 9.848]], "Si": [[1.914, 2.158, 2.157], [4.837, 1.264, 2.94]]}}, "run_times": ["melt and quench on the learned potential PET-MAD-S 1.6 (with VASP's single points, to correct its pressure), 6 runs (98 to 103 atoms): 8,010 to 8,315 s each on 4 vCPUs (AMD EPYC).", "r²SCAN+rVV10 relaxation in VASP, 6 runs (98 to 103 atoms): 315 to 520 s each on 16 vCPUs (AMD EPYC).", "r²SCAN response to a field in VASP, 4 runs (98 to 103 atoms): 901 to 1,214 s each on 16 vCPUs (AMD EPYC, Intel Xeon).", "r²SCAN+rVV10 force constants in VASP, 4 runs (98 to 103 atoms): 460 to 771 s each on 16 vCPUs (AMD EPYC).", "r²SCAN+rVV10 elastic constants in VASP, 6 runs (98 to 103 atoms): 624 to 1,373 s each on 16 vCPUs (AMD EPYC).", "HSE06 levels in VASP, 4 runs (98 to 103 atoms): 87 to 150 s each on 16 vCPUs (AMD EPYC, Intel Xeon).", "r²SCAN optical spectrum in VASP, 4 runs (98 to 103 atoms): 429 to 630 s each on 16 vCPUs (AMD EPYC).", "r²SCAN response to a field in VASP (again, by damped steps, as the Born charges had missed their sum rule) (101 atoms): 1,775 s on 16 vCPUs (AMD EPYC)."]}